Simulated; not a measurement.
{"material": "amorphous Zn₅₃Ga₃₅Hf₁₂ oxide", "family": "amorphous oxide semiconductors", "design": {"base": "Zn", "second": "Hf", "second_percent": 12, "third": "Ga", "third_percent": 35, "fourth": null, "fourth_percent": 0}, "nominal_atomic_percent": {"Ga": 15.25, "Hf": 5.23, "O": 56.43, "Zn": 23.09}, "method": "One cell of this glass, which learned potentials quenched from the melt and DFT then relaxed. One cell's values scatter about the glass's. Springs kept the hot anions from pairing. So fast a quench leaves more disorder than a real glass has, and the composition may really crystallise or unmix. VASP then calculated the cells in r²SCAN+rVV10 at one k-point, without spin. A cell counts as relaxed if no force is over 0.15 eV/Å. A learned potential proposes how the ions follow a strain or a field, and directions in which it slides are pinned. That can leave one cell's modulus a fifth too high. The moduli are Voigt's averages, an upper bound. Neighbours are counted within 1.32 times the cation's usual distance to its three nearest anions, and their means are over the cations. The mean bond length averages each kind of bond's median. The formation energy is from the elements' crystals and molecules, whose runs had their own cutoff and k-meshes, with no correction. The electrons' responses are plain r²SCAN's. The spectrum is of independent electrons on a finer mesh, with the empty bands raised by HSE06's shift. Tauc's line is fitted where α is 30,000 to 200,000 per cm, and no gap is given where it ends well below the cells' lowest transitions. The index is at 633 nm, from ε∞ in a finite field, with that spectrum's dispersion.", "check_against_measurements": {"summary": "Against measurements on dense films and bulk glasses of oxides and oxynitrides, this method's mean error, and its root-mean-square error in a change, were: density 1% low and 5% (45 cases); Young's modulus 18% low and 21% (29 cases); index 1% high and 3% (34 cases); dielectric constant κ 3% low and 37% (76 cases); Tauc gap 13% low and 23% (31 cases, and 1 with no value). Over amorphous materials of all sorts, they were 1% high and 2% for 50 bond lengths, and 1% high and 13% for 53 coordination numbers. No formation energy or thermal conductivity was compared.", "properties": {"density": {"bar": "met", "least_change_taken_as_resolved": "12%"}, "Young's modulus": {"bar": "missed, with an error in a change of 21% (23% among films), against a bar of 11% and 64% for predicting no change", "least_change_taken_as_resolved": "26%"}, "refractive index": {"bar": "missed, with an error in a change of 4.1% among films, against a bar of 3.5% and 19% for predicting no change", "least_change_taken_as_resolved": "7%"}, "dielectric constant κ": {"bar": "missed, with an error in a change of 37% (45% among films), against a bar of 15% and 90% for predicting no change", "least_change_taken_as_resolved": "57%"}, "mean bond length": {"bar": "missed, with an error in a change of 2.7% among films, against a bar of 2% and 22% for predicting no change", "least_change_taken_as_resolved": "4%"}, "mean coordination number": {"bar": "missed, with an error in a change of 13% (15% among films), against a bar of 10% and 69% for predicting no change", "least_change_taken_as_resolved": "17%"}}}, "atoms_in_the_cell": {"Ga": 16, "Hf": 5, "O": 58, "Zn": 24}, "density_g_per_cm3": 6.282, "youngs_modulus_gpa": 119.705, "mean_coordination": 4.711, "mean_bond_length_angstrom": 1.987, "formation_energy_ev_per_atom": -2.055, "bulk_modulus_gpa": 115.299, "shear_modulus_gpa": 45.105, "failures": [], "structure_from_the_learned_potential": {"cubic_cell_side_angstrom": 10.621, "positions_angstrom": {"Ga": [[9.276, 7.234, 0.999], [5.985, 3.586, 7.514], [7.767, 1.099, 8.997], [2.47, 8.39, 3.524], [7.851, 9.652, 2.754], [0.012, 2.848, 3.813], [7.025, 9.009, 10.394], [4.751, 9.037, 8.09], [2.636, 10.076, 10.341], [6.49, 6.699, 2.181], [2.879, 0.238, 4.625], [1.6, 7.316, 0.686], [2.739, 2.155, 1.923], [0.631, 1.884, 6.393], [2.726, 0.447, 7.551], [8.507, 2.278, 5.747]], "Hf": [[7.982, 9.429, 6.348], [6.302, 2.37, 2.128], [1.209, 5.39, 4.99], [7.504, 4.445, 10.277], [10.267, 9.633, 9.34]], "O": [[8.79, 8.397, 10.235], [9.248, 8.103, 2.586], [4.508, 1.499, 1.407], [5.93, 3.256, 0.291], [5.9, 9.451, 6.737], [4.497, 3.697, 6.478], [2.847, 4.023, 1.549], [9.708, 2.524, 7.198], [8.877, 5.311, 8.98], [5.143, 5.916, 0.995], [6.129, 4.94, 8.785], [8.154, 3.284, 1.544], [0.188, 4.856, 3.204], [7.501, 0.783, 5.763], [7.675, 5.936, 3.797], [2.064, 5.47, 7.018], [5.168, 6.804, 3.457], [3.143, 5.107, 4.424], [0.996, 9.034, 0.358], [9.797, 8.979, 5.486], [6.176, 1.827, 8.145], [1.104, 3.389, 5.305], [8.875, 3.373, 4.264], [7.893, 5.955, 1.082], [8.331, 2.721, 9.605], [0.132, 6.241, 0.628], [1.869, 2.14, 7.747], [3.307, 8.159, 7.416], [3.848, 9.172, 0.774], [6.726, 0.17, 10.204], [7.943, 7.619, 7.21], [1.534, 9.993, 3.354], [2.062, 1.016, 0.552], [10.186, 1.345, 4.959], [5.478, 6.549, 6.093], [3.904, 0.821, 6.123], [4.021, 10.594, 8.927], [6.542, 0.438, 2.688], [0.617, 2.281, 2.197], [3.608, 3.154, 9.392], [9.983, 6.093, 5.757], [3.019, 1.843, 3.733], [0.305, 7.942, 8.083], [2.768, 6.643, 10.056], [6.68, 8.535, 1.566], [8.742, 10.375, 8.094], [1.869, 7.484, 5.055], [4.02, 9.418, 3.945], [1.512, 10.286, 8.794], [2.397, 7.074, 2.304], [7.328, 3.757, 6.286], [5.795, 8.033, 9.308], [7.351, 8.851, 4.426], [1.561, 10.611, 6.076], [5.609, 3.579, 3.529], [9.306, 0.142, 2.568], [9.888, 0.564, 10.456], [0.343, 3.482, 10.301]], "Zn": [[4.873, 10.185, 2.093], [9.008, 7.417, 4.38], [9.888, 3.676, 8.693], [0.904, 4.497, 1.312], [10.331, 10.239, 4.123], [6.443, 6.612, 7.813], [4.971, 1.623, 9.91], [4.237, 4.4, 0.081], [9.669, 2.269, 0.714], [3.914, 3.258, 4.684], [9.52, 6.634, 7.75], [5.503, 8.242, 4.837], [5.872, 5.245, 4.636], [8.789, 4.708, 2.732], [2.0, 6.954, 8.35], [5.724, 0.849, 6.42], [3.722, 5.611, 2.604], [0.383, 0.091, 1.57], [3.562, 6.562, 6.119], [0.954, 8.705, 6.349], [1.81, 2.402, 9.767], [8.494, 4.981, 5.479], [2.966, 3.836, 7.635], [4.431, 7.453, 0.08]]}}, "structure_relaxed_by_dft": {"cubic_cell_side_angstrom": 10.599, "positions_angstrom": {"Ga": [[9.284, 7.218, 0.987], [5.949, 3.577, 7.515], [7.786, 1.11, 8.977], [2.484, 8.361, 3.498], [7.847, 9.643, 2.75], [0.01, 2.847, 3.803], [7.016, 8.997, 10.371], [4.742, 9.005, 8.066], [2.644, 10.047, 10.319], [6.491, 6.695, 2.211], [2.87, 0.239, 4.603], [1.623, 7.282, 0.669], [2.741, 2.155, 1.913], [0.617, 1.876, 6.376], [2.729, 0.455, 7.531], [8.476, 2.276, 5.729]], "Hf": [[7.971, 9.409, 6.323], [6.29, 2.368, 2.132], [1.187, 5.394, 4.972], [7.459, 4.451, 10.277], [10.252, 9.609, 9.305]], "O": [[8.785, 8.381, 10.206], [9.257, 8.09, 2.581], [4.499, 1.478, 1.415], [5.907, 3.23, 0.29], [5.881, 9.423, 6.698], [4.466, 3.726, 6.474], [2.849, 4.022, 1.541], [9.665, 2.508, 7.197], [8.82, 5.316, 8.965], [5.186, 5.875, 0.994], [6.078, 4.933, 8.793], [8.12, 3.282, 1.558], [0.182, 4.879, 3.194], [7.48, 0.772, 5.729], [7.644, 5.939, 3.795], [2.021, 5.455, 7.006], [5.135, 6.802, 3.463], [3.131, 5.1, 4.435], [0.998, 9.0, 0.347], [9.784, 8.967, 5.478], [6.179, 1.816, 8.12], [1.095, 3.387, 5.299], [8.853, 3.392, 4.263], [7.903, 5.941, 1.096], [8.307, 2.74, 9.606], [0.149, 6.211, 0.594], [1.855, 2.137, 7.733], [3.287, 8.129, 7.393], [3.85, 9.135, 0.778], [6.728, 0.185, 10.191], [7.921, 7.608, 7.196], [1.538, 9.968, 3.316], [2.051, 0.998, 0.559], [10.152, 1.338, 4.936], [5.466, 6.536, 6.097], [3.895, 0.852, 6.096], [4.027, 10.571, 8.906], [6.541, 0.448, 2.703], [0.607, 2.314, 2.169], [3.596, 3.129, 9.37], [9.953, 6.098, 5.746], [2.966, 1.857, 3.731], [0.308, 7.932, 8.081], [2.804, 6.583, 10.03], [6.674, 8.524, 1.569], [8.738, 10.352, 8.058], [1.858, 7.462, 5.032], [4.021, 9.404, 3.941], [1.517, 10.26, 8.769], [2.407, 7.029, 2.29], [7.286, 3.761, 6.271], [5.792, 8.014, 9.291], [7.345, 8.821, 4.408], [1.558, 10.585, 6.053], [5.576, 3.572, 3.53], [9.303, 0.157, 2.541], [9.862, 0.572, 10.412], [0.343, 3.481, 10.26]], "Zn": [[4.871, 10.157, 2.103], [9.014, 7.402, 4.368], [9.853, 3.69, 8.672], [0.903, 4.478, 1.298], [10.326, 10.212, 4.103], [6.436, 6.587, 7.812], [4.988, 1.605, 9.893], [4.218, 4.399, 0.061], [9.639, 2.266, 0.72], [3.879, 3.24, 4.7], [9.499, 6.632, 7.755], [5.49, 8.236, 4.853], [5.843, 5.229, 4.645], [8.778, 4.723, 2.726], [1.994, 6.922, 8.341], [5.712, 0.846, 6.394], [3.736, 5.568, 2.609], [0.395, 0.083, 1.549], [3.555, 6.509, 6.1], [0.967, 8.675, 6.34], [1.788, 2.372, 9.743], [8.46, 4.986, 5.483], [2.929, 3.835, 7.633], [4.454, 7.419, 0.102]]}}, "run_times": ["melt and quench on the learned potential PET-MAD-S 1.6 (with VASP's single points, to correct its pressure), 6 runs (99 to 103 atoms): 2,097 to 2,836 s each on 16 vCPUs (AMD EPYC, Intel Xeon).", "r²SCAN+rVV10 relaxation in VASP, 6 runs (99 to 103 atoms): 746 to 2,600 s each on 16 vCPUs (AMD EPYC, Intel Xeon).", "r²SCAN response to a field in VASP, 4 runs (99 to 103 atoms): 2,226 to 3,341 s each on 16 vCPUs (AMD EPYC).", "r²SCAN+rVV10 force constants in VASP, 4 runs (99 to 103 atoms): 1,080 to 1,749 s each on 16 vCPUs (AMD EPYC, Intel Xeon).", "r²SCAN+rVV10 elastic constants in VASP, 6 runs (99 to 103 atoms): 1,947 to 4,808 s each on 16 vCPUs (AMD EPYC, Intel Xeon).", "HSE06 levels in VASP, 4 runs (99 to 103 atoms): 240 to 379 s each on 16 vCPUs (AMD EPYC, Intel Xeon).", "r²SCAN optical spectrum in VASP, 4 runs (99 to 103 atoms): 1,203 to 1,965 s each on 16 vCPUs (AMD EPYC)."]}